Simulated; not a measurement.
{"formula": "FeRuIr", "space_group": "Imm2", "property": "Mössbauer parameters", "of": {"nucleus": "99Ru"}, "method": {"name": "r²SCAN", "program": "dft", "known_error": "In our tests its isomer shifts missed 11 measured ones by 0.06 mm/s on average, of a range of 1.9."}, "notes": ["The parameters are for atoms at rest. Velocities are for the γ ray of 89.4 keV. The coupling is eQVzz, for the excited level's tabulated quadrupole moment Q of +231 mb (Stone, IAEA, INDC(NDS)-0833, 2021).", "The hyperfine field rests on the calculated magnetic order, leaves out its orbital and dipolar parts, which can be as large, and isn't given as a value. In our tests on two oxides, with parallel spins, it was 0.9 and 2.9 times the measured one.", "The isomer shift is against Ru metal, from the density at the nucleus by a straight line that is fitted to the measured shifts of 11 sites. Four of those are complex ions, which we calculated in salts of our own choice. We haven't compared this nucleus's calculated couplings with measured ones.", "Spin–orbit coupling is left out, which can move the gradients at and beside Ir. In our tests it moved some heavy elements' by next to nothing, and Bi's in Bi₂Se₃ by over half.", "The gradients are those of the magnetic state, whose order, uneven filling of the orbitals or slight distortion can give a site a gradient or an asymmetry that the structure's symmetry forbids.", "A range runs over a site's atoms, which the magnetic state makes differ.", "The remaining notes are on the crystal's structure and ground state.", "r²SCAN puts the magnetic metals Cr, Fe and Co too low in energy beside many of their compounds, so one that has been made can seem unstable, most of all where that element is among its competing phases.", "r²SCAN can give a metal moments that are too large, or that the real one lacks, and can choose the wrong order."], "caution": "Some of these results are doubtful; see the notes after them.", "values": {"sites": {"Ru": {"isomer_shift_mm_per_s": -0.09, "quadrupole_coupling_mm_per_s": {"from": -0.07, "to": -0.05}, "Vzz_1e21_V_per_m2": {"from": -0.92, "to": -0.64}, "asymmetry": {"from": 0.22, "to": 0.71}, "Vzz_axis": "towards a neighbouring Ru", "contact_hyperfine_field_T": null}}}, "structure": {"cell": {"a": 2.706, "b": 3.684, "c": 7.999}, "sites": [["Fe", "2a", 0, 0, 0], ["Ru", "2a", 0, 0, 0.3371], ["Ir", "2a", 0, 0, 0.6652]], "relaxed_in": "r²SCAN", "starting_structure": "a calculated one from the Alexandria database"}, "ground_state": {"method": "r²SCAN", "program": "dft", "energy_above_hull_meV_per_atom": 142, "magnetic_order": "antiferromagnetic"}, "notes_on_the_results": {"notes": ["At Ru, a coarser mesh of k-points changes the quadrupole coupling by 0.01 mm/s.", "At Ru the calculation gives a contact hyperfine field of size 3.5 to 13.7 T.", "By Löwdin's projections, Ru's d orbitals hold 7.33 electrons, and dxy + dx²−y² − (dxz + dyz)/2 − dz² is 0.00, with z along the axis of Vzz. These counts move charge from anions to cations, so they compare only between sites with like neighbours, and to about 0.03 electron. A positive imbalance makes Vzz more positive, but uneven p orbitals, which aren't counted, often outweigh it.", "The remaining notes are on the crystal's structure and ground state.", "A non-collinear magnetic order, of which none was calculated, is likely to be lower.", "In its magnetic order, a distortion shifts atoms by up to 0.02 Å, which is averaged out in the structure that is given."]}, "run_times": {"this_property": ["r²SCAN single point with electric field gradients, 2 runs (12 atoms, spin-polarised): 3.3 min (600 k-points) and 5.3 min (1,152 k-points) on 16 vCPUs.", "r²SCAN single point (12 atoms, 1,600 k-points, spin-polarised): 6.4 min on 16 vCPUs (AMD EPYC).", "Together these used 4.0 vCPU-hours."]}}